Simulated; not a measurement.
{"formula": "NiTe4O12", "space_group": "P1", "property": "surface energy and band edges", "of": {"face": "(0 1 -1)", "terminations": ["Te, with O at 0.31 Å beneath it as cut", "Te, with 2 O at 0.38 Å beneath it as cut"]}, "method": {"name": "r²SCAN+U (U = 2.4 eV on Ni) on a slab", "program": "dft"}, "notes": ["The cut parts a slightly buckled plane of atoms, and a face that ends in the whole plane can have very different values.", "The cut breaks 12.1 Te–O (1.86 to 2.20 Å) and 2.0 Ni–O (2.02 Å) bonds per nm², for the two new faces together.", "The slab's two sides differ, so its energy and stress are their means, and any pair of numbers is in the order of the terminations.", "With a U, the d or f electrons at a face may have several states, and no other was sought.", "The slab is bare and stoichiometric. A learned potential (PET-OMat) chose its cut.", "The values leave out spin–orbit coupling.", "The remaining notes are on the crystal's structure and ground state.", "In our tests on oxides of divalent Mn or Ni, the gap in r²SCAN with a U was mostly too narrow, by up to 1.8 eV.", "r²SCAN+U can choose the wrong magnetic order, or give one to a crystal that really has none."], "caution": "Some of these results are doubtful; see the notes after them.", "structure": {"cell": {"a": 5.043, "b": 5.523, "c": 7.533, "alpha": 84.01, "beta": 89.8, "gamma": 89.4}, "sites": [["Ni", "1a", -0.0008, 0.0019, 0.0007], ["Te", "1a", 0.0099, 0.3954, 0.6948], ["Te", "1a", 0.0235, 0.4051, 0.2242], ["Te", "1a", 0.4992, 0.8822, 0.6976], ["Te", "1a", 0.5105, 0.8741, 0.2154], ["O", "1a", 0.1258, 0.3436, 0.9294], ["O", "1a", 0.1802, 0.0167, 0.2432], ["O", "1a", 0.2054, 0.6895, 0.6274], ["O", "1a", 0.3004, 0.1798, 0.6201], ["O", "1a", 0.3651, 0.5568, 0.2704], ["O", "1a", 0.3626, 0.8589, 0.942], ["O", "1a", 0.6372, 0.8965, 0.4552], ["O", "1a", 0.686, 0.1556, 0.1241], ["O", "1a", 0.7066, 0.5879, 0.767], ["O", "1a", 0.806, 0.0743, 0.7616], ["O", "1a", 0.8228, 0.7072, 0.1313], ["O", "1a", 0.8693, 0.41, 0.4631]], "relaxed_in": "r²SCAN+U (U = 2.4 eV on Ni)", "starting_structure": "a calculated one from the Alexandria database", "slab": {"atoms": 85, "thickness_A": 21.1, "surface_cell": {"a": 5.04, "b": 9.79, "gamma": 90.5}}}, "values": {"mean_surface_energy_J_per_m2": null, "ionisation_energy_eV": null, "electron_affinity_eV": null}, "ground_state": {"method": "r²SCAN+U", "program": "dft", "energy_above_hull_meV_per_atom": 108, "magnetic_order": "ferromagnetic", "kind_of_order_is_decided_in_this_method": false}, "notes_on_the_results": {"notes": ["As cut, the slab has an electric field inside, from a polar cut or from charge that passes between its sides, and it wasn't relaxed. Another termination of this face needn't have one. Such a field tilts a slab's levels, and makes its energy depend on its thickness. So its figures are unreliable, and none is given as a value.", "The remaining notes are on the crystal's structure and ground state.", "The magnetic order is undecided, since the lowest states are too close to rank with confidence."], "on_the_method": {"known_error": "None applies, since it gives no value."}}, "run_times": {"this_property": ["The learned potential PET-OMat, first guess at the structure, which DFT may not use (17 atoms): 10 s on 4 vCPUs (Intel Xeon).", "The learned potential PET-OMat, screening and relaxations of candidate slabs, 7 runs: from 71 s (at most 96 atoms, 1 face) to 5.3 min (at most 96 atoms, 13 faces) on 16 vCPUs, summing to 17 min.", "r²SCAN+U single point, 39 runs (spin-polarised): from 15 s (17 atoms, 144 k-points) to 57 min (102 atoms, 56 k-points, cell with vacuum) on 16 vCPUs, summing to 7.2 h.", "r²SCAN+U relaxation in a fixed cell, 6 runs (spin-polarised, cell with vacuum): from 2.6 min (51 atoms, 15 k-points, 7 steps) to 22 min (102 atoms, 25 k-points, 5 steps) on 16 vCPUs, summing to 66 min.", "r²SCAN+U single point with band energies, 3 runs (spin-polarised): from 44 s (17 atoms, 96 k-points, bands at 1 k-point) to 20 min (85 atoms, 77 k-points, bands at 29 k-points, cell with vacuum) on 16 vCPUs, summing to 30 min.", "r²SCAN+U single point with band energies (17 atoms, 32 k-points, bands at 1 k-point, spin-polarised): 49 s on 4 vCPUs (Intel Xeon).", "HSE06 single point (17 atoms, 32 k-points, spin-polarised): 51 s on 16 vCPUs (AMD EPYC).", "HSE06 single point, 2 runs (spin-polarised, cell with vacuum): 6.3 min (68 atoms, 9 k-points) and 17 min (51 atoms, 12 k-points) on 16 vCPUs.", "Together these used 153 vCPU-hours.", "These runs were for 10 cuts of its faces together."]}}